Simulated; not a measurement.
{"material": "amorphous Ti₅₈Hf₄₂ oxide", "family": "amorphous high-κ oxides", "design": {"base": "Hf", "second": "Ti", "second_percent": 58, "third": null, "third_percent": 0, "fourth": null, "fourth_percent": 0, "nitrogen": 0}, "nominal_atomic_percent": {"Hf": 14.0, "O": 66.67, "Ti": 19.33}, "method": "One cell of this glass, which learned potentials quenched from the melt and DFT then relaxed. One cell's values scatter about the glass's. Springs kept the hot anions from pairing. So fast a quench leaves more disorder than a real glass has, and the composition may really crystallise or unmix. VASP then calculated the cells in r²SCAN+rVV10 at one k-point, without spin. A cell counts as relaxed if no force is over 0.15 eV/Å. A learned potential proposes how the ions follow a strain or a field, and directions in which it slides are pinned. That can leave one cell's modulus a fifth too high. The moduli are Voigt's averages, an upper bound. Neighbours are counted within 1.32 times the cation's usual distance to its three nearest anions, and their means are over the cations. The mean bond length averages each kind of bond's median. The formation energy is from the elements' crystals and molecules, whose runs had their own cutoff and k-meshes, with no correction. The electrons' responses are plain r²SCAN's. The spectrum is of independent electrons on a finer mesh, with the empty bands raised by HSE06's shift. Tauc's line is fitted where α is 30,000 to 200,000 per cm, and no gap is given where it ends well below the cells' lowest transitions. The index is at 633 nm, from ε∞ in a finite field, with that spectrum's dispersion.", "check_against_measurements": {"summary": "Against measurements on dense films and bulk glasses of oxides and oxynitrides, this method's mean error, and its root-mean-square error in a change, were: density 1% low and 5% (45 cases); Young's modulus 18% low and 21% (29 cases); index 1% high and 3% (34 cases); dielectric constant κ 3% low and 37% (76 cases); Tauc gap 13% low and 23% (31 cases, and 1 with no value). Over amorphous materials of all sorts, they were 1% high and 2% for 50 bond lengths, and 1% high and 13% for 53 coordination numbers. No formation energy or thermal conductivity was compared.", "properties": {"density": {"bar": "met", "least_change_taken_as_resolved": "12%"}, "Young's modulus": {"bar": "missed, with an error in a change of 21% (23% among films), against a bar of 11% and 64% for predicting no change", "least_change_taken_as_resolved": "26%"}, "refractive index": {"bar": "missed, with an error in a change of 4.1% among films, against a bar of 3.5% and 19% for predicting no change", "least_change_taken_as_resolved": "7%"}, "dielectric constant κ": {"bar": "missed, with an error in a change of 37% (45% among films), against a bar of 15% and 90% for predicting no change", "least_change_taken_as_resolved": "57%"}, "Tauc gap": {"bar": "missed, with an error in a change of 23%, against a bar of 9% and 39% for predicting no change", "least_change_taken_as_resolved": "26%"}, "mean bond length": {"bar": "missed, with an error in a change of 2.7% among films, against a bar of 2% and 22% for predicting no change", "least_change_taken_as_resolved": "4%"}, "mean coordination number": {"bar": "missed, with an error in a change of 13% (15% among films), against a bar of 10% and 69% for predicting no change", "least_change_taken_as_resolved": "17%"}}}, "atoms_in_the_cell": {"Hf": 14, "O": 66, "Ti": 19}, "density_g_per_cm3": 6.611, "youngs_modulus_gpa": 157.348, "mean_coordination": 6.152, "mean_bond_length_angstrom": 2.023, "formation_energy_ev_per_atom": -3.482, "static_dielectric_constant": 27.486, "refractive_index": 2.317, "tauc_gap_ev": 4.207, "bulk_modulus_gpa": 140.645, "shear_modulus_gpa": 59.895, "electronic_dielectric_constant": 5.107, "hse06_gap_between_levels_at_gamma_ev": 4.186, "failures": [], "structure_from_the_learned_potential": {"cubic_cell_side_angstrom": 10.394, "positions_angstrom": {"Hf": [[10.097, 0.511, 9.47], [4.7, 3.258, 5.871], [7.498, 9.915, 1.596], [7.874, 2.525, 8.524], [6.932, 4.585, 3.958], [9.451, 5.203, 6.208], [1.096, 7.995, 7.794], [5.07, 0.033, 7.708], [2.03, 4.747, 7.871], [3.156, 3.864, 3.005], [6.675, 7.739, 6.219], [6.795, 6.623, 1.308], [9.284, 7.82, 3.57], [0.947, 10.339, 2.546]], "O": [[0.405, 6.199, 7.338], [3.124, 0.705, 1.259], [6.945, 8.38, 0.172], [1.068, 1.351, 6.29], [2.914, 2.833, 4.774], [5.343, 7.054, 4.779], [7.75, 7.041, 8.017], [4.072, 8.69, 9.852], [9.348, 9.609, 2.511], [3.392, 8.393, 3.748], [4.893, 4.58, 4.342], [7.085, 4.001, 9.867], [4.646, 2.355, 2.984], [0.129, 6.667, 2.197], [0.555, 1.076, 0.89], [4.76, 7.255, 1.879], [8.564, 6.42, 0.217], [3.554, 4.357, 9.173], [8.186, 5.909, 2.894], [2.223, 3.275, 1.309], [10.146, 6.253, 4.621], [10.127, 4.313, 1.343], [0.767, 8.734, 3.886], [7.52, 5.829, 5.556], [3.754, 0.912, 9.084], [2.272, 0.367, 3.992], [3.247, 2.699, 7.379], [4.879, 2.799, 0.451], [2.895, 5.906, 3.387], [0.785, 4.617, 9.543], [8.607, 1.02, 5.456], [6.716, 1.332, 1.004], [1.159, 4.037, 3.582], [0.709, 3.893, 6.39], [3.125, 10.128, 6.802], [5.445, 6.169, 7.339], [5.734, 6.187, 9.807], [5.379, 9.891, 2.143], [8.845, 9.742, 0.041], [1.199, 2.09, 9.01], [9.505, 8.992, 8.152], [1.982, 8.882, 1.348], [0.006, 1.654, 3.599], [7.112, 9.928, 6.859], [5.239, 8.445, 7.609], [1.509, 9.869, 8.954], [6.037, 4.793, 1.97], [8.515, 8.452, 5.382], [7.341, 0.732, 3.418], [5.87, 9.409, 4.857], [0.185, 7.49, 9.684], [0.554, 9.289, 6.288], [7.863, 3.183, 2.549], [5.14, 1.236, 6.088], [2.517, 7.606, 6.0], [6.209, 1.408, 8.683], [8.305, 4.308, 7.666], [3.312, 5.05, 6.249], [9.129, 2.288, 10.034], [5.715, 3.676, 7.675], [2.225, 6.209, 0.769], [9.102, 1.078, 7.806], [6.7, 2.807, 5.026], [7.191, 8.139, 2.758], [9.117, 3.853, 4.581], [2.716, 6.756, 8.432]], "Ti": [[2.2, 1.156, 7.696], [0.747, 3.014, 0.335], [2.838, 9.876, 10.333], [9.13, 9.929, 6.544], [1.103, 2.656, 5.028], [8.654, 2.061, 3.857], [4.804, 1.244, 1.656], [2.111, 9.341, 5.096], [8.537, 7.966, 9.558], [3.602, 6.428, 5.074], [2.898, 7.265, 2.008], [6.726, 5.382, 8.354], [10.054, 5.017, 3.083], [5.184, 8.524, 3.376], [4.509, 2.888, 9.006], [0.353, 6.025, 0.385], [4.486, 7.155, 8.778], [6.709, 0.656, 5.205], [6.678, 3.255, 1.049]]}}, "structure_relaxed_by_dft": {"cubic_cell_side_angstrom": 10.389, "positions_angstrom": {"Hf": [[10.09, 0.505, 9.462], [4.691, 3.241, 5.87], [7.493, 9.908, 1.594], [7.865, 2.519, 8.532], [6.922, 4.596, 3.975], [9.455, 5.192, 6.212], [1.109, 7.996, 7.787], [5.054, 0.018, 7.709], [2.027, 4.749, 7.861], [3.174, 3.878, 2.988], [6.679, 7.73, 6.226], [6.782, 6.619, 1.305], [9.257, 7.804, 3.571], [0.914, 10.332, 2.551]], "O": [[0.407, 6.199, 7.336], [3.15, 0.705, 1.256], [6.939, 8.377, 0.169], [1.073, 1.362, 6.268], [2.921, 2.83, 4.747], [5.349, 7.05, 4.782], [7.746, 7.034, 8.023], [4.043, 8.687, 9.839], [9.328, 9.617, 2.534], [3.402, 8.408, 3.728], [4.889, 4.588, 4.353], [7.08, 3.993, 9.874], [4.683, 2.385, 2.973], [0.106, 6.663, 2.196], [0.593, 1.051, 0.866], [4.763, 7.26, 1.879], [8.56, 6.416, 0.225], [3.554, 4.37, 9.168], [8.165, 5.905, 2.895], [2.228, 3.275, 1.305], [10.128, 6.246, 4.624], [10.134, 4.302, 1.35], [0.77, 8.699, 3.868], [7.516, 5.826, 5.567], [3.742, 0.923, 9.07], [2.25, 0.356, 3.985], [3.247, 2.704, 7.37], [4.874, 2.788, 0.442], [2.913, 5.911, 3.384], [0.787, 4.618, 9.542], [8.616, 1.007, 5.435], [6.727, 1.329, 0.999], [1.174, 4.057, 3.573], [0.717, 3.896, 6.375], [3.123, 10.107, 6.808], [5.436, 6.154, 7.34], [5.741, 6.178, 9.806], [5.388, 9.887, 2.148], [8.856, 9.725, 0.055], [1.197, 2.089, 8.986], [9.502, 8.996, 8.157], [1.969, 8.887, 1.349], [0.001, 1.675, 3.576], [7.117, 9.916, 6.861], [5.254, 8.43, 7.623], [1.5, 9.867, 8.936], [6.006, 4.8, 1.977], [8.508, 8.442, 5.382], [7.318, 0.747, 3.417], [5.874, 9.405, 4.871], [0.193, 7.49, 9.674], [0.549, 9.286, 6.279], [7.836, 3.195, 2.56], [5.136, 1.228, 6.089], [2.519, 7.593, 5.985], [6.203, 1.4, 8.672], [8.298, 4.304, 7.668], [3.316, 5.035, 6.254], [9.143, 2.284, 10.033], [5.719, 3.662, 7.669], [2.21, 6.211, 0.789], [9.092, 1.085, 7.793], [6.709, 2.803, 5.031], [7.187, 8.136, 2.755], [9.11, 3.858, 4.577], [2.712, 6.752, 8.419]], "Ti": [[2.194, 1.157, 7.68], [0.747, 3.009, 0.328], [2.816, 9.877, 10.332], [9.112, 9.922, 6.558], [1.106, 2.663, 5.004], [8.637, 2.072, 3.855], [4.816, 1.239, 1.665], [2.091, 9.31, 5.078], [8.544, 7.965, 9.557], [3.614, 6.409, 5.077], [2.902, 7.28, 2.012], [6.726, 5.364, 8.349], [10.052, 5.015, 3.08], [5.197, 8.522, 3.385], [4.499, 2.887, 9.003], [0.345, 6.025, 0.379], [4.483, 7.14, 8.777], [6.714, 0.666, 5.205], [6.649, 3.263, 1.067]]}}, "run_times": ["melt and quench on the learned potential PET-MAD-S 1.6 (with VASP's single points, to correct its pressure), 6 runs (99 to 102 atoms): 6,326 to 8,088 s each on 4 vCPUs (AMD EPYC).", "r²SCAN+rVV10 relaxation in VASP, 6 runs (99 to 102 atoms): 527 to 1,460 s each on 16 vCPUs (AMD EPYC, Intel Xeon).", "r²SCAN response to a field in VASP, 4 runs (99 to 102 atoms): 1,415 to 2,150 s each on 16 vCPUs (AMD EPYC).", "r²SCAN+rVV10 force constants in VASP, 4 runs (99 to 102 atoms): 629 to 1,115 s each on 16 vCPUs (AMD EPYC, Intel Xeon).", "r²SCAN+rVV10 elastic constants in VASP, 6 runs (99 to 102 atoms): 1,219 to 3,028 s each on 16 vCPUs (AMD EPYC, Intel Xeon).", "HSE06 levels in VASP, 4 runs (99 to 102 atoms): 237 to 341 s each on 16 vCPUs (AMD EPYC).", "r²SCAN optical spectrum in VASP, 4 runs (99 to 102 atoms): 569 to 958 s each on 16 vCPUs (AMD EPYC, Intel Xeon)."]}